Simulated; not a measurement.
{"formula": "LiGaCr4S8", "space_group": "F-43m", "property": "magnetic ground state among collinear orders", "method": {"name": "r²SCAN", "program": "dft", "known_error": "On insulators without a U in our tests, it told rightly whether a magnet has a net moment or is an antiferromagnet in 124 of 135, missed measured ordered moments by 0.4 μB on average, and gave an order to 9 of 22 that really have none. Its competing phases and elements may have used any of our builds. Put on one zero, their energies agreed within 0.13 meV per atom in nine of ten, but about one magnetic run in fifty ended in another state."}, "notes": ["The moments are spins alone, and a site's is that within a sphere whose radius is about 0.4 of its atom's shortest bond.", "A label such as S2 counts that element's sites, in the structure's order."], "caution": "Some of these results are doubtful; see the notes after them.", "structure": {"cell": {"a": 10.023}, "sites": [["Li", "4a", 0, 0, 0], ["Ga", "4c", 0.25, 0.25, 0.25], ["Cr", "16e", 0.6287, 0.6287, 0.6287], ["S", "16e", 0.383, 0.383, 0.383], ["S", "16e", 0.8639, 0.8639, 0.8639]], "relaxed_in": "r²SCAN", "starting_structure": "a calculated one from the Materials Project"}, "values": {"magnetic_order": "antiferromagnetic", "kind_of_order_is_decided_in_this_method": true, "net_moment_μB_per_formula_unit": 0.0, "site_moments_μB": {"Cr": [2.73, -2.73], "S2": [0.09, -0.09]}, "list_of_orders": [{"order": "the ground state's order (spins opposed in none of the Cr–Cr pairs at 3.43 Å and 2/3 at 3.66 Å)", "energy_meV_per_magnetic_atom": -1.8}, {"order": "parallel spins", "energy_meV_per_magnetic_atom": 0}, {"order": "spins opposed in half of the Cr–Cr pairs at 3.43 Å and none at 3.66 Å", "energy_meV_per_magnetic_atom": 12.9}, {"order": "spins opposed in 2/3 of the Cr–Cr pairs at 3.43 Å and none at 3.66 Å", "energy_meV_per_magnetic_atom": 16.4}]}, "ground_state": {"method": "r²SCAN", "program": "dft", "energy_above_hull_meV_per_atom": 0}, "notes_on_the_results": {"notes": ["By their coarse meshes of k-points, the list's energies can be several meV off.", "Spins are parallel out to 3.44 Å, and opposed in 2/3 of the Cr–Cr pairs at 3.65 Å. The spins form (100) layers 2.4 to 2.6 Å apart, two up and two down.", "This is the lowest state found from eight collinear starts. The list's distances and energies, per Cr, are from rougher runs with fewer k-points, on the structure relaxed from parallel spins. With the two compared states relaxed and with the full k-points, this state lies 2.6 meV per Cr below parallel spins. The list leaves out further states, from +23 up.", "Without a U, the gap in r²SCAN of a compound with moments on an open d shell can be several times too narrow."]}}